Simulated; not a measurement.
{"formula": "Mn4Zn2CN", "space_group": "P-3m1", "property": "relaxed structure and formation energy", "method": {"name": "r²SCAN", "program": "dft", "known_error": "On magnetic metals in our tests, it missed measured formation enthalpies by 0.08 eV per atom and volumes by 2% on average. Its competing phases and elements may have used any of our builds. Put on one zero, their energies agreed within 0.13 meV per atom in nine of ten, but about one magnetic run in fifty ended in another state."}, "notes": ["A learned potential took the relaxation's first steps, and DFT finished it. No distortion of lower symmetry was looked for, except any that an order of spins or orbitals brings, so the crystal may be unstable against one.", "The hull is built from a list of measured and predicted phases of these elements, in the same method. Most of those were relaxed by a learned potential and then loosely by DFT, which in a few left the potential's cell as it was.", "In our tests the cohesive energies of 22 transition metals missed by 0.4 eV per atom on average, and a compound carries its elements' errors in proportion.", "The states at the Fermi level are averaged over about 0.1 eV.", "A label such as Mn1 counts that element's sites, in the structure's order.", "Our list of phases has no other structure of this formula, so none was compared.", "r²SCAN can give a metal moments that are too large, or that the real one lacks, and can choose the wrong order.", "r²SCAN's large moments on Mn made several metals' volumes over 5% too large in our tests."], "structure": {"cell": {"a": 2.868, "c": 13.002}, "sites": [["Mn", "2d", "1/3", "2/3", 0.0859], ["Mn", "2d", "1/3", "2/3", 0.4113], ["Zn", "2d", "1/3", "2/3", 0.7531], ["C", "1a", 0, 0, 0], ["N", "1b", 0, 0, 0.5]], "relaxed_in": "r²SCAN", "before_relaxation": {"source": "a calculated one from the Open Quantum Materials Database", "space_group": "P-3m1", "cell": {"a": 2.834, "c": 12.678}, "sites": [["Mn", "2d", "1/3", "2/3", 0.0843], ["Mn", "2d", "1/3", "2/3", 0.4155], ["Zn", "2d", "1/3", "2/3", 0.75], ["C", "1a", 0, 0, 0], ["N", "1b", 0, 0, 0.5]]}}, "values": {"formation_energy_eV_per_atom": -0.219, "energy_above_hull_meV_per_atom": 44, "cohesive_energy_eV_per_atom": 3.75, "band_gap_eV": 0.0, "states_at_fermi_level_per_eV_per_atom": 0.53, "unenhanced_sommerfeld_coefficient_mJ_per_K2_per_mol_of_atoms": 1.25, "density_g_per_cm3": 6.75, "volume_Å3_per_atom": 11.58, "magnetic_order": "antiferromagnetic", "kind_of_order_is_decided_in_this_method": true, "net_moment_μB_per_formula_unit": 0.0, "dimensions_of_bonding": 3, "is_polar": false, "nearest_neighbours_Å": {"Mn–C": 2.0, "Mn–N": 2.02, "Mn–Zn": 2.67}, "neighbours": {"Mn1": "3 C at 2.00 Å, 3 Zn at 2.67 Å and 9 Mn (3 at 2.78 and 6 at 2.87 Å)", "Mn2": "3 N at 2.02 Å, 3 Zn at 2.70 Å and 9 Mn (3 at 2.84 and 6 at 2.87 Å)", "Zn": "6 Mn (3 at 2.67 and 3 at 2.70 Å) and 6 Zn at 2.87 Å [anticuboctahedron]", "C": "6 Mn at 2.00 Å [CMn₆ octahedron]", "N": "6 Mn at 2.02 Å [NMn₆ octahedron]"}, "lowest_mixture_of_other_formulas": [{"formula": "Mn6Zn2CN", "space_group": "P4/mmm", "share_of_atoms": 0.598, "formation_energy_eV_per_atom": -0.251, "structure_is_from": "the Materials Project"}, {"formula": "MnZn3", "space_group": "Pm-3m", "share_of_atoms": 0.174, "formation_energy_eV_per_atom": -0.101, "structure_is_from": "the Materials Project"}, {"formula": "Mn3N2", "space_group": "I4/mmm", "share_of_atoms": 0.163, "formation_energy_eV_per_atom": -0.585, "structure_is_from": "the Materials Project"}, {"formula": "C", "share_of_atoms": 0.065}], "energy_above_that_mixture_meV_per_atom": 44}, "notes_on_the_results": {"notes": ["Through its 3 C, Mn1 shares edges with 3 Mn, and corners with 9 Mn (Mn–C–Mn 92 to 180°). Through its 3 N, Mn2 shares edges with 3 Mn, and corners with 9 Mn (Mn–N–Mn 91 to 180°). That count leaves out Zn.", "The formation energy is relative to antiferromagnetic δ-Mn (lower in r²SCAN than its usual form), hcp Zn, graphite and N₂ molecules.", "In its magnetic order, a distortion strains the crystal by up to 3.0% and shifts atoms by up to 0.06 Å, which is averaged out in the structure that is given. Before that averaging, Mn2 has 3 N (1 at 1.98 and 2 at 2.03 Å)."]}, "run_times": {"relaxation_and_ground_state": ["The learned potential PET-OMat, first guess at the structure, which DFT may not use (8 atoms): 9 s on 4 vCPUs (AMD EPYC).", "r²SCAN single point, 16 runs (8 atoms): from 7 s (576 k-points, light settings) to 36 s (576 k-points, spin-polarised, light settings) on 4 vCPUs (AMD EPYC), summing to 4.7 min.", "r²SCAN single point, 17 runs (16 atoms, spin-polarised): from 8 s (392 k-points, light settings) to 32 s (648 k-points) on 16 vCPUs (AMD EPYC), summing to 4.3 min.", "r²SCAN relaxation, 5 runs (spin-polarised): from 15 s (8 atoms, 441 k-points, 11 steps) to 41 s (16 atoms, 648 k-points, 5 steps) on 16 vCPUs (AMD EPYC), summing to 2.1 min.", "r²SCAN single point with band energies (16 atoms, 648 k-points, bands at 322 k-points, spin-polarised): 80 s on 16 vCPUs (AMD EPYC).", "Together these used 2.4 vCPU-hours."]}}